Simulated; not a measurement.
{"formula": "CrZnAl2", "space_group": "I-4m2", "property": "magnetic ground state among collinear orders", "method": {"name": "r²SCAN", "program": "dft", "known_error": "On metals of V to Ni other than oxides and halides in our tests, it told rightly whether a magnet has a net moment or is an antiferromagnet in 82 of 96, made strong magnets' net moments 14% too large on average, and gave moments to 13 of 22 that have no magnetic order. Its competing phases and elements may have used any of our builds. Put on one zero, their energies agreed within 0.13 meV per atom in nine of ten, but about one magnetic run in fifty ended in another state."}, "notes": ["The moments are spins alone, and a site's is that within a sphere whose radius is about 0.4 of its atom's shortest bond.", "A label such as Al1 counts that element's sites, in the structure's order.", "r²SCAN puts the magnetic metals Cr, Fe and Co too low in energy beside many of their compounds, so one that has been made can seem unstable, most of all where that element is among its competing phases.", "Plain r²SCAN's moments in the antiferromagnetic metals that we tested were about right where the measured ones are large, but 1 to 2 μB too high where those are about 2 μB or less. Plain r²SCAN also gives moments, small or large, to many metals that have no magnetic order."], "caution": "Some of these results are doubtful; see the notes after them.", "structure": {"cell": {"a": 3.789, "c": 8.1}, "sites": [["Cr", "2a", 0, 0, 0], ["Zn", "2c", 0, 0.5, 0.25], ["Al", "2b", 0, 0, 0.5], ["Al", "2d", 0, 0.5, 0.75]], "relaxed_in": "r²SCAN", "starting_structure": "a calculated one from the Alexandria database"}, "values": {"magnetic_order": "antiferromagnetic", "kind_of_order_is_decided_in_this_method": true, "net_moment_μB_per_formula_unit": 0.0, "site_moments_μB": {"Cr": [2.98, -2.98], "Al1": [0.08, -0.08]}, "list_of_orders": [{"order": "the ground state's order (spins opposed in none of the Cr–Cr pairs at 3.80 Å and all at 4.83 Å)", "energy_meV_per_magnetic_atom": -39}, {"order": "parallel spins", "energy_meV_per_magnetic_atom": 0}, {"order": "spins opposed in half of the Cr–Cr pairs at 3.80 Å and half at 4.83 Å", "energy_meV_per_magnetic_atom": 37}, {"order": "spins opposed in all of the Cr–Cr pairs at 3.80 Å and half at 4.83 Å", "energy_meV_per_magnetic_atom": 86}]}, "ground_state": {"method": "r²SCAN", "program": "dft", "energy_above_hull_meV_per_atom": 57}, "notes_on_the_results": {"notes": ["By their coarse meshes of k-points, the list's energies can be several meV off.", "Spins are parallel out to 3.79 Å, and opposed in all of the Cr–Cr pairs at 4.86 Å and in none at 5.36 Å. The spins form alternating (001) layers, 4.1 Å apart.", "This is the lowest state found from five collinear starts. The list's distances and energies, per Cr, are from rougher runs with fewer k-points, on the structure relaxed from parallel spins. With the two compared states relaxed and with the full k-points, this state lies 39 meV per Cr below parallel spins. The list leaves out the state without moments, which lies at +448."]}}